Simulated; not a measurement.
{"defect": "Mg in place of Ga", "passivant": "H", "place": "3.3 Å into the Al₀.₂₅Ga₀.₇₅N from interface 1, the metal face, (0001), of Al₀.₂₅Ga₀.₇₅N under SiO₂", "stack": "SiO₂ on the polar faces of Al₀.₂₅Ga₀.₇₅N", "series": ["H beside an impurity on one Ga site of Al₀.₂₅Ga₀.₇₅N (at Ga118) in a stack of SiO₂ on the polar faces of Al₀.₂₅Ga₀.₇₅N, by the impurity"], "model": "The clean cell has 266 atoms and is 11.5 × 11.5 Å in the plane. It repeats 12 Å of Al₀.₂₅Ga₀.₇₅N and 13 Å of amorphous SiO₂, with no vacuum. In the plane the Al₀.₂₅Ga₀.₇₅N has r²SCAN's lattice constant of GaN (a = 3.184 Å). About a quarter of each plane's cations are Al, at random, but its band edges are an ordered alloy's. The film is one small, fully bonded network of about 2.3 g/cm³, which stands in for the glass. Interface 1 has nine Ga–O and three Al–O bonds to the film. Interface 2 has seven N–Si and four N–Ga bonds to the film, with four Ga atoms in the film beside it. Both faces' bonding was chosen by counting electrons, to fill every bond and to offset the crystal's polarisation. The cell has one threefold Al atom and three threefold O atoms. The cell began with the bonds of a model of SiO₂ on the polar faces of GaN. That is one of 48 networks that were annealed by switching bonds under a model of springs, with six H atoms on chosen sorts of site. The learned potential PET-MAD relaxed the lowest, and r²SCAN chose among eight for a low energy, a clean gap, a small field in the channel and a usual density. The cell was aged until 47 anneals and pushes with PET-MAD proposed nothing that r²SCAN put 0.01 eV lower. r²SCAN then relaxed its atoms and its period. A real interface has many local structures, and this is only one.", "method": "Plane-wave PAW DFT in our DFT code, with waves that fade out about a cutoff of 510 eV and end at 561, the one k-point (¼, ¼, ¼) and 0.01 eV of Gaussian smearing. The meta-GGA r²SCAN and the screened hybrid HSE06 each relaxed all the atoms, at a fixed lattice. The learned potential PET-MAD, which knows no charge, relaxed 52 starts of the bare defect and 138 with the passivant, and proposed their forms. Rough neutral single points, and then the relaxed states' orbitals, suggested which charges could be stable with the Fermi level between about -0.3 and 4.0 eV on HSE06's scale below. No charge past ±4 was tried, nor past ±2 in a cell that differs from the clean one only by an O atom or an added H. r²SCAN relaxed the likeliest forms, and any that were built by rule, with the charge +3, +2, +1, 0 or −1 when bare and +2, +1 or 0 with the passivant. In each charge that the bare defect or the passivated one held, it also relaxed any new form among the lowest two that another learned potential found from those forms and 32 or more distortions. For the bare and the passivated defect that search had two rounds, whose starts and forms are counted together, repeats included. The second had more and other distortions, and handed up to twice as many forms to r²SCAN. HSE06 relaxed the lowest of them, and further starts. Each charge's lowest state was then solved again with a free spin and a search for lower electronic states. A charge counts only if it stays at the defect, and its periodic images are removed by this study's own solution of Komsa and Pasquarello's model for layered dielectrics. The single points are only of the charges that HSE06 holds. So small a cell can't show a shallow level. A layer's band edges are calculated apart, in the same functional on a k-mesh, and lined up by the potential at its inner atoms. They are the bulk material's, and lack a thin layer's confinement, though a monolayer's are those of the lone sheet. A crystal's have r²SCAN's shift from spin–orbit coupling, which nothing else has, and a glass's lie in the tails of its bands. No energy has vibrations or temperature.", "known_errors": "Against 10 measured activation energies of H₂'s reaction with dangling bonds and of the H's loss, with zero-point terms, HSE06 was 0.35 eV off on average (16% of their size). That missed our marks, but beat predicting no change between like cases. The others' mean misses were: HISS 0.36 eV (17%), r²SCAN 0.39 eV (18%). At the Si and Ge of a channel, its barriers counted from H₂ in the gas were on average 0.33 eV too low (21%), and its energies to free an H atom 0.48 eV too high (18%). Some of the measured barriers count from H₂ dissolved in the oxide, which could move that first error by 0.1 eV (6%) either way. Those are all in Si, SiGe, SiC or SiO₂, and no other material's, passivant's or step's energy was checked. r²SCAN's anharmonic X–H stretches were on average 2.6% from 12 measured ones, some of them on free surfaces. That failed our check, as it did no better between like cases than predicting no change. Against 10 measured levels of dangling bonds at Si and SiC under SiO₂, HSE06 was 0.58 eV off on average (28% of the gap). That failed our check, as it did no better between like cases than predicting no change. On Si its +1/0 levels were on average 0.31 eV too low (28%), and its 0/−1 levels 0.13 eV too high (12%). On SiC those of a C adatom over a second-layer C, which may not be the measured centre, were 2.01 eV too high (62%). On the hollow site, which was tried afterwards, its +1/0 level was 0.43 eV too low (13%), and its 0/−1 level 0.92 eV too high (28%). Against 46 measured levels of main-group defects in bulk crystals, placed in the middle of such stacks' channels, HSE06 gave a value for 43, and was 0.13 eV off on average (7% of the gap). That missed our marks, but beat predicting no change between like cases. Against 24 measured levels of transition metals placed likewise, HSE06 was 0.18 eV off on average (13% of the gap). That passed our check. Against 9 measured levels in insulators, which are less surely assigned, HSE06 gave a value for 7, and was 0.54 eV off on average (8% of the insulator's calculated gap), mostly too low. That missed our marks, but beat predicting no change between like cases. Against 36 measured valence offsets at insulators, HSE06 was 0.73 eV off on average (36% of their size), mostly too low. That missed our marks, but beat predicting no change between like cases. HSE06's isotropic hyperfine couplings were a median of 22% from 9 measured ones. That missed our marks, but beat predicting no change between like cases. This stack's HSE06 barrier for holes from Al₀.₂₅Ga₀.₇₅N into amorphous SiO₂, at its (0001) face, is 2.27 eV (70%) under one laboratory's measurement. A 4×4 k-mesh moved r²SCAN's formation energies of seven defects by up to 0.03 eV (about 1%) in a stack on Si that is 12 Å wide, and a Si vacancy's by 0.18 eV (about 5%) in one of 11 Å. The search for forms had one round unless the method says two, and it can miss a lower one, above all in a glass. After one round, a harder search put some charge over 0.1 eV lower in r²SCAN in 18 of 70 random defects, by 0.55 eV on average (19% of those formation energies) and up to 1.3. After two, a third round did so in 8 of 50 others, by 0.47 eV on average (23% of those formation energies) and up to 1.0. A state with fewer than two unpaired electrons had our DFT code's light search for lower electronic states, and its standard one lowered none of 180 such states. In 139 defects, VASP's r²SCAN levels on the same structures differed by 0.02 eV on average (0.8% of the first layer's HSE06 gap). In 73 cases drawn at random, a wider search from another seed found a passivated form over 0.1 eV lower in r²SCAN for 21, by up to 3.44 eV (74% of its binding energy). In 69 cases, VASP's r²SCAN binding energy on the same structures differed by 0.03 eV on average (0.5%).", "notes": ["The lone interstitial: In HSE06's charge +1 it brings the new bonds N14–Ga59, Al30–O166 and N74–H267. In HSE06's charge −1 it brings the new bonds Al53–H267, Al56–H267 and Ga58–H267.", "With the passivant: None of the other charges that were tried gave HSE06 a deep level in that range. This cell can't show a shallow level.", "With the passivant: In charge 0 it lies 1.5 Å into the Al₀.₂₅Ga₀.₇₅N from interface 1, the metal face, (0001), of Al₀.₂₅Ga₀.₇₅N under SiO₂."], "conventions": "Edges, levels and orbitals count from each functional's own valence edge of Al₀.₂₅Ga₀.₇₅N, where that layer comes nearest to the bare defect, though a lone interstitial inside that layer counts from the edge at its own place. A built-in field makes that edge vary with depth, which moves any energy that changes the charge. A binding energy is what it takes to remove the passivant, and a reaction energy is negative where passivation gives energy off. An energy at an edge or at mid-gap has the Fermi level there in Al₀.₂₅Ga₀.₇₅N, and each defect in its lowest held charge. Atoms keep their numbers in the clean stack, added ones follow those, and z runs across the layers. Each near atom is at its periodic image nearest the defect, so a bond may cross the cell's edge. An IAO charge is an atom's charge in our DFT code's intrinsic atomic orbitals.", "band_edges_eV": {"HSE06": {"Al₀.₂₅Ga₀.₇₅N": {"valence": 0.0, "conduction": 3.72}, "amorphous SiO₂": {"valence": -0.94, "conduction": 6.54}}, "HISS": {"Al₀.₂₅Ga₀.₇₅N": {"valence": 0.0, "conduction": 4.6}, "amorphous SiO₂": {"valence": -1.21, "conduction": 7.33}}, "TASK": {"Al₀.₂₅Ga₀.₇₅N": {"valence": 0.0, "conduction": 3.68}, "amorphous SiO₂": {"valence": -0.83, "conduction": 7.66}}, "r²SCAN": {"Al₀.₂₅Ga₀.₇₅N": {"valence": 0.0, "conduction": 2.9}, "amorphous SiO₂": {"valence": -0.69, "conduction": 5.67}}, "G₀W₀ from HSE06, in the bulk crystal, on HSE06's scale, with no like correction to the defect's levels": {"known_error": "G₀W₀'s edges aren't shown to be better than the hybrids'. It has no vertex terms or vibrations, its gap of Si is 1.41 eV, or 26% over the 1.12 measured at room temperature, and a start from r²SCAN made seven crystals' gaps 6 to 15% narrower.", "Al₀.₂₅Ga₀.₇₅N": {"valence": -0.83, "conduction": 3.65}}}, "binding_energy_eV": {"against a free H atom": {"with both in charge 0": {"HSE06": 4.14, "HISS": 4.32, "r²SCAN": 4.01}, "at the valence edge": {"HSE06": 4.14, "HISS": 4.32, "r²SCAN": 4.01}, "at mid-gap": {"HSE06": 3.15, "HISS": 3.23, "r²SCAN": 2.99}, "at the conduction edge": {"HSE06": 1.29, "HISS": 0.93, "r²SCAN": 1.54}}, "against interstitial H, as found at one place 4.8 Å into the Al₀.₂₅Ga₀.₇₅N": {"at the valence edge, where HSE06 gives that the charge +1": {"HSE06": 0.79, "r²SCAN": 1.21}, "at mid-gap, where HSE06 gives that the charge +1": {"HSE06": 1.66, "r²SCAN": 1.64}, "at the conduction edge, where HSE06 gives that the charge −1": {"HSE06": 0.13, "r²SCAN": 0.53}}}, "reaction_energy_at_mid-gap_eV": {"exchanging atoms with H₂ molecules": {"HSE06": -0.88, "HISS": -0.97, "r²SCAN": -0.66}}, "effect on the gap of Al₀.₂₅Ga₀.₇₅N": {"bare, it has a deep level in the gap; with the passivant, it is neutral across the gap": ["HSE06", "HISS", "r²SCAN"]}, "lowest_held_charges_as_the_Fermi_level_rises_through_that_gap": {"bare": {"HSE06": ["0", "−1"], "HISS": ["0", "−1"], "TASK": ["0", "−1"], "r²SCAN": ["0", "−1"]}, "passivated": {"HSE06": ["0"], "HISS": ["0"], "r²SCAN": ["0"]}}, "charge_transition_levels_eV": {"bare": {"0/−1": {"HSE06": 0.87, "HISS": 1.2, "TASK": 0.17, "r²SCAN": 0.43}}, "passivated": "No deep level was found."}, "agreement_of_the_functionals": {"spread_of_the_binding_energy_at_mid-gap": "0.24 eV, or 8% of HSE06's binding energy", "all_give_the_reaction_with_the_elements_one_sign": true, "all_give_one_effect_on_the_gap": true}, "bare_at_mid-gap_in_HSE06": [{"charge": "−1", "net_spin_moment_mu_B": 0, "atoms": [{"atom": "Mg267", "bonds_angstrom": {"N133": 2.053, "N101": 2.058, "N104": 2.06, "N102": 2.061}, "bond_angles_degrees": [107.1, 109.0, 109.5, 110.1, 110.5, 110.6], "iao_charge": 1.62}], "new_bonds_angstrom": {"N101–Mg267": 2.06, "N102–Mg267": 2.06, "N104–Mg267": 2.06, "N133–Mg267": 2.05}, "largest_move_of_a_host_atom_angstrom": {"within 5 Å": 0.21, "beyond": 0.07}, "included_correction_for_periodic_images_eV": 0.09}], "passivated_in_HSE06": [{"charge": "0", "net_spin_moment_mu_B": 0, "atoms": [{"atom": "Mg267", "bonds_angstrom": {"N101": 2.043, "N104": 2.044, "N102": 2.045, "N133": 2.249}, "bond_angles_degrees": [107.0, 109.0, 109.3, 110.0, 110.4, 111.0], "iao_charge": 1.63}, {"atom": "H268", "bonds_angstrom": {"N133": 1.034}, "iao_charge": 0.34}], "new_bonds_angstrom": {"N101–Mg267": 2.04, "N102–Mg267": 2.05, "N104–Mg267": 2.04, "N133–Mg267": 2.25, "N133–H268": 1.03}, "largest_move_of_a_host_atom_angstrom": {"within 5 Å": 0.36, "beyond": 0.05}, "included_correction_for_periodic_images_eV": -0.01, "near_atoms_angstrom": {"N133": [0.01, 0.01, 0.61], "H268": [0.0, -0.01, 1.64], "Mg267": [0.0, 0.01, -1.64], "Ga147": [-1.42, 1.42, 0.88], "Ga146": [-0.4, -1.98, 0.86], "Ga149": [1.99, 0.55, 0.96], "N101": [-0.5, -1.85, -2.3], "N102": [-1.44, 1.3, -2.31], "N104": [1.83, 0.56, -2.38], "O247": [0.12, -2.03, 2.59], "O241": [-1.04, 1.72, 2.65], "H155": [2.21, 0.66, 2.48], "Al113": [-2.2, -2.29, -1.69], "Ga119": [-0.88, 3.06, -1.82], "Ga108": [3.09, -0.77, -1.88], "Si201": [1.52, -2.02, 3.39], "Ga86": [-0.45, -1.77, -4.24], "O260": [1.51, -0.68, 4.34], "Ga87": [-1.35, 1.28, -4.26]}}], "hydrogen's_vibrations_in_r²SCAN": {"charge": "0", "stretches_with_only_that_bond's_atoms_moving_per_cm": [{"bond": "N133–H268", "length_angstrom": 1.036, "with_H": {"harmonic": 3217, "anharmonic_fundamental": 3049}, "with_D": {"harmonic": 2351, "anharmonic_fundamental": 2261}}], "harmonic_modes_of_its_H_with_all_other_atoms_held_per_cm": [987, 1049, 3114], "their_zero_point_energy_eV": {"H": 0.319, "D": 0.226}}, "higher_forms_with_the_passivant": {"charge 0": {"r²SCAN": [{"eV_higher": 0.81, "net_spin_moment_mu_B": 0, "new_bonds_angstrom": {"N101–Mg267": 2.2, "N101–H268": 1.03, "N102–Mg267": 2.04, "N104–Mg267": 2.04, "N133–Mg267": 2.04}}, {"eV_higher": 0.91, "net_spin_moment_mu_B": 0, "new_bonds_angstrom": {"N101–H268": 1.03, "N102–Mg267": 2.05, "N104–Mg267": 1.99, "N133–Mg267": 1.99, "Mg267–H268": 1.86}}, {"eV_higher": 0.95, "net_spin_moment_mu_B": 0, "new_bonds_angstrom": {"N101–H268": 1.02, "N102–Mg267": 1.99, "N104–Mg267": 2.02, "N133–Mg267": 1.98, "Mg267–H268": 1.87}}, {"eV_higher": 1.05, "net_spin_moment_mu_B": 0, "new_bonds_angstrom": {"N101–Mg267": 1.98, "N102–Mg267": 1.98, "N104–H268": 1.03, "N133–Mg267": 2.04, "Mg267–H268": 1.83}}, {"eV_higher": 1.45, "net_spin_moment_mu_B": 0, "new_bonds_angstrom": {"N101–Mg267": 2.07, "N102–Mg267": 2.06, "N103–H268": 1.01, "N104–Mg267": 2.06, "Ga115–H268": 1.86, "N133–Mg267": 2.06}, "broken_bonds_angstrom": {"N103–Ga115": 2.82}}]}}, "charges_tried_and_not_held_with_the_passivant": {"HSE06": {"+2": "the charge or a change of bonds went elsewhere in the stack", "+1": "an electron lay in the stack's own empty states, wholly or in part"}, "r²SCAN": {"+2": "the charge or a change of bonds went elsewhere in the stack"}}, "run_times": ["r²SCAN relaxation in our DFT code, 31 runs (266 to 267 atoms): 43 to 1,162 s each on 16 vCPUs (AMD EPYC, AMD EPYC 9755, Intel Xeon).", "search of the defect's forms with the learned potential PET-MAD, 6 runs (266 to 267 atoms): 153 to 971 s each on 16 vCPUs (AMD EPYC, Intel Xeon).", "r²SCAN single point with a search for lower states in our DFT code, 6 runs (266 to 267 atoms): 136 to 438 s each on 16 vCPUs (AMD EPYC, Intel Xeon).", "r²SCAN rough single points on the proposed forms in our DFT code, 13 runs (266 to 267 atoms): 98 to 305 s each on 16 vCPUs (AMD EPYC, AMD EPYC 9755, AMD EPYC 9R45, Intel Xeon 6975P-C, Intel Xeon Platinum 8259CL, Intel Xeon Platinum 8488C).", "r²SCAN relaxation in our DFT code, 45 runs (266 to 267 atoms): 11 to 49 s each on one H100.", "relaxations with a learned potential, and not DFT, 15 runs (266 to 267 atoms): 6 to 17 s each on one shared H100.", "r²SCAN single point with a search for lower states in our DFT code, 5 runs (266 to 267 atoms): 13 to 16 s each on one H100.", "HSE06 relaxation in our DFT code, 8 runs (266 to 267 atoms): 19 to 60 s each on one H100.", "HSE06 single point with a search for lower states in our DFT code (266 atoms): 35 s on one H200.", "HSE06 single point with a search for lower states in our DFT code, 3 runs (266 to 267 atoms): 41 to 46 s each on one H100.", "HISS single point with a search for lower states in our DFT code, 4 runs (266 to 267 atoms): 57 to 78 s each on one H100.", "TASK single point with a search for lower states in our DFT code, 2 runs (266 atoms): 17 to 29 s each on one H100.", "TASK single point with a search for lower states in our DFT code (266 atoms): 122 s on 16 vCPUs (AMD EPYC).", "r²SCAN displacements of hydrogen in our DFT code (267 atoms): 693 s on 16 vCPUs (Intel Xeon 6975P-C).", "HSE06 relaxation in our DFT code, 4 runs (267 atoms): 410 to 878 s each on 16 vCPUs (AMD EPYC, Intel Xeon).", "HSE06 relaxation in our DFT code, 2 runs (267 atoms): 475 to 839 s each on 32 vCPUs (Intel Xeon).", "HSE06 single point with a search for lower states in our DFT code, 3 runs (267 atoms): 750 to 1,305 s each on 32 vCPUs (AMD EPYC, Intel Xeon)."]}